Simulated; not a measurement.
{"formula": "Ti2Fe3Al", "space_group": "P4/mmm", "property": "plasma frequency and Fermi velocity", "method": {"name": "r²SCAN", "program": "The DFT code and BoltzTraP2 26.3.1", "known_error": "In our tests on 28 metals, its plasma frequencies missed the measured ones by 13% in the median and were mostly too high, most of all in the magnets Fe and FeSn, at 1.7 and 2.6 times the measured."}, "notes": ["BoltzTraP2 interpolated the bands from 624 irreducible k-points. The sums over the Fermi surface are at 300 K, without spin–orbit coupling. The plasma frequency is Drude's, unscreened. All electrons are taken to have one mean free path λ, which isn't calculated. Correlations that make electrons heavier are left out.", "The remaining notes are on the crystal's structure and ground state.", "r²SCAN puts the magnetic metals Cr, Fe and Co too low in energy beside many of their compounds, so one that has been made can seem unstable, most of all where that element is among its competing phases."], "caution": "The crystal's structure or ground state is in some doubt; see the notes after the results.", "values": {"plasma_frequency_eV": 3.94, "rms_fermi_velocity_1e5_m_per_s": 3.1, "resistivity_times_mean_free_path_1e-16_ohm_m2": 11.5, "lowest_plasma_frequency_eV": 3.53, "highest_plasma_frequency_eV": 4.13, "resistivity_times_mean_free_path_along_best_axis_1e-16_ohm_m2": 11.0, "resistivity_times_mean_free_path_along_worst_axis_1e-16_ohm_m2": 12.5}, "structure": {"cell": {"a": 2.914, "c": 8.669}, "sites": [["Ti", "2g", 0, 0, 0.1722], ["Fe", "1c", 0.5, 0.5, 0], ["Fe", "2h", 0.5, 0.5, 0.3342], ["Al", "1b", 0, 0, 0.5]], "relaxed_in": "r²SCAN", "starting_structure": "a calculated one from the Alexandria database"}, "ground_state": {"method": "r²SCAN", "program": "dft", "energy_above_hull_meV_per_atom": 105, "magnetic_order": "none", "kind_of_order_is_decided_in_this_method": false}, "notes_on_the_results": {"notes": ["The plasma frequency is 4.13 eV in the ab plane and 3.53 along c, with a root mean square of 3.94. On their own k-mesh, these sums have 0.76 states per eV and atom at the Fermi level.", "The resistivity times λ is 11.0 × 10⁻¹⁶ Ω m² in the ab plane and 12.5 along c, with a harmonic mean of 11.5.", "The remaining notes are on the crystal's structure and ground state.", "The crystal lies 105 meV per atom above another structure of this formula, one built by analogy with a form of Zr₂Fe₃Al, in space group P6_3/mmc.", "The magnetic order is undecided, since the lowest states are too close to rank with confidence."]}, "run_times": {"this_property": ["r²SCAN single point with band energies, 4 runs (6 atoms, 588 k-points): from 8 s (bands at 105 k-points) to 13 s (bands at 320 k-points) on 4 vCPUs (AMD EPYC), summing to 44 s.", "r²SCAN single point with band energies (6 atoms, 588 k-points, bands at 624 k-points): 9 s on 16 vCPUs (AMD EPYC).", "BoltzTraP2, band interpolation and Boltzmann transport, 3 runs (6 atoms, 5 bands): from 5 s (105 irreducible k-points) to 8 s (624 irreducible k-points) on 4 vCPUs (Intel Xeon), summing to 19 s.", "Together these used 6.6 vCPU-minutes."]}}